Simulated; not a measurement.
{"material": "amorphous Zr₅₈Cu₂₆Ni₁₆", "family": "amorphous metals", "design": {"base": "Zr", "second": "Cu", "second_percent": 26, "third": "Ni", "third_percent": 16, "fourth": null, "fourth_percent": 0}, "nominal_atomic_percent": {"Cu": 26.0, "Ni": 16.0, "Zr": 58.0}, "method": "One cell of this glass, which learned potentials quenched from the melt and DFT then relaxed. One cell's values scatter about the glass's. So fast a quench leaves more disorder than a real glass has, and the composition may really crystallise or unmix. VASP then calculated the cells in r²SCAN at one k-point, without spin. A cell counts as relaxed if no force is over 0.15 eV/Å. For the moduli, our DFT code relaxed the atoms of this cell further, to a tolerance of 0.01 eV/Å, in r²SCAN at one k-point, at VASP's volume and with spin treated as in VASP. Atoms moved by up to 0.16 Å, so the moduli are of a slightly different structure from the other values'. Our DFT code then relaxed the atoms again under each of six strains, at ±1%. A cell gives no moduli if an atom then moves by over 0.15 Å. One k-point is coarse for a metal, so a finer mesh could move the moduli either way. The moduli are Voigt's averages, an upper bound. Neighbours are counted within the mean of their solid-angle shells, and their means are over the atoms. The mean bond length averages each kind of bond's median. The formation energy is from the elements' crystals and molecules, whose runs had their own cutoff and k-meshes, with no correction.", "check_against_measurements": {"summary": "Against measurements on amorphous metals, this method's mean error, and its root-mean-square error in a change, were: density 3% high and 9% (31 cases); Young's modulus 9% low and 17% (58 cases, and 2 with no value). Over amorphous materials of all sorts, they were 1% high and 2% for 50 bond lengths, and 1% high and 13% for 53 coordination numbers. No formation energy or thermal conductivity was compared. Magnetisations were compared almost only for alloys rich in Fe, Co and Ni. The spins start parallel, so a dilute alloy can keep a moment here and really be no ferromagnet, as Co₄₅Y₅₅ did, with 0.12 T. Moduli for which DFT relaxed the atoms under strain, as here, weren't compared with measurements. In those that were, a learned potential proposed how the atoms shift, which relaxes them less fully, and so gives stiffer values. So this record's method is probably further below measured moduli, on average, than that comparison shows.", "properties": {"density": {"bar": "missed, with an error in a change of 9%, against a bar of 5.5% and 80% for predicting no change", "least_change_taken_as_resolved": "10%"}, "Young's modulus": {"bar": "unchecked", "least_change_taken_as_resolved": "22%"}}}, "atoms_in_the_cell": {"Cu": 26, "Ni": 16, "Zr": 58}, "density_g_per_cm3": 7.221, "youngs_modulus_gpa": 68.56, "mean_coordination": 12.06, "mean_bond_length_angstrom": 2.942, "formation_energy_ev_per_atom": -0.113, "bulk_modulus_gpa": 116.092, "shear_modulus_gpa": 24.458, "failures": [], "structure_from_the_learned_potential": {"cubic_cell_side_angstrom": 12.196, "positions_angstrom": {"Cu": [[1.435, 9.335, 8.335], [11.204, 11.334, 5.669], [6.524, 0.535, 9.853], [9.867, 3.376, 7.0], [0.662, 8.886, 10.852], [7.864, 11.965, 7.959], [9.113, 4.876, 10.251], [0.612, 11.724, 7.492], [10.262, 8.641, 11.548], [9.252, 7.316, 9.689], [1.91, 3.357, 11.587], [3.159, 8.811, 9.881], [3.952, 4.611, 10.736], [8.708, 10.006, 0.918], [9.517, 7.493, 7.159], [4.552, 11.751, 0.341], [2.506, 7.443, 5.145], [9.325, 10.394, 6.85], [11.935, 9.7, 3.227], [6.091, 6.919, 2.646], [2.11, 9.027, 3.173], [7.032, 11.35, 11.985], [7.603, 8.944, 3.158], [5.195, 6.209, 0.269], [0.185, 7.388, 6.607], [12.018, 11.035, 9.901]], "Ni": [[7.689, 8.962, 10.879], [5.485, 4.664, 3.246], [10.952, 0.621, 11.144], [0.644, 7.066, 9.274], [5.615, 11.071, 7.903], [1.455, 0.209, 5.273], [8.646, 1.525, 10.841], [4.464, 1.208, 2.468], [2.87, 1.363, 0.436], [0.124, 4.16, 3.801], [10.732, 5.438, 1.998], [6.313, 0.864, 4.652], [6.696, 4.472, 1.055], [12.161, 3.023, 7.971], [2.68, 4.682, 3.606], [5.703, 6.633, 7.373]], "Zr": [[9.144, 3.631, 0.51], [4.018, 1.76, 10.14], [4.523, 5.884, 5.262], [9.169, 11.026, 3.507], [9.956, 7.924, 2.104], [6.869, 10.638, 5.575], [11.055, 9.03, 8.602], [9.245, 0.614, 1.1], [6.206, 11.491, 2.499], [5.305, 10.31, 10.299], [8.121, 6.634, 12.086], [0.334, 6.757, 3.817], [11.126, 5.55, 8.242], [11.567, 10.762, 0.553], [1.034, 1.289, 9.806], [7.141, 2.439, 2.831], [0.204, 1.73, 0.794], [4.598, 8.931, 6.962], [3.489, 9.18, 0.592], [1.679, 4.335, 9.247], [2.702, 6.908, 7.889], [10.359, 8.712, 5.086], [11.781, 0.152, 3.307], [6.514, 4.128, 10.733], [4.461, 2.801, 4.676], [2.536, 1.999, 7.108], [7.304, 7.454, 5.352], [6.266, 8.814, 0.815], [3.358, 6.668, 2.267], [11.816, 2.031, 5.766], [11.297, 6.085, 11.436], [8.173, 5.418, 2.975], [0.976, 4.82, 1.392], [10.189, 2.914, 3.274], [1.873, 2.197, 3.399], [1.383, 9.818, 5.635], [5.439, 7.087, 9.951], [5.614, 1.321, 7.208], [3.118, 11.472, 8.208], [4.784, 4.264, 7.996], [3.951, 11.809, 5.044], [10.453, 0.467, 8.139], [4.695, 9.008, 3.784], [8.026, 2.543, 8.564], [0.672, 8.007, 1.173], [8.72, 1.161, 5.572], [2.202, 11.194, 11.206], [4.082, 3.616, 1.238], [7.196, 3.926, 5.658], [6.32, 1.626, 0.127], [7.875, 5.641, 8.078], [7.537, 9.025, 8.323], [10.151, 5.417, 5.306], [2.351, 11.589, 2.182], [10.912, 3.013, 10.241], [9.141, 11.066, 10.44], [1.391, 4.724, 5.992], [2.388, 6.616, 11.349]]}}, "structure_relaxed_by_dft": {"cubic_cell_side_angstrom": 12.193, "positions_angstrom": {"Cu": [[1.47, 9.354, 8.286], [11.146, 11.397, 5.677], [6.422, 0.46, 9.796], [9.849, 3.364, 7.133], [0.58, 8.844, 10.785], [7.87, 11.971, 7.981], [9.199, 4.924, 10.254], [0.665, 11.951, 7.379], [10.28, 8.611, 11.589], [9.302, 7.369, 9.665], [1.889, 3.4, 11.65], [3.093, 8.757, 9.922], [4.006, 4.551, 10.846], [8.722, 10.007, 0.879], [9.508, 7.433, 7.128], [4.542, 11.8, 0.267], [2.552, 7.49, 5.199], [9.306, 10.4, 6.823], [11.938, 9.705, 3.196], [6.032, 6.896, 2.685], [2.157, 9.057, 3.191], [7.043, 11.335, 11.916], [7.568, 8.933, 3.212], [5.158, 6.277, 0.333], [0.208, 7.418, 6.609], [12.14, 11.024, 9.713]], "Ni": [[7.711, 8.935, 10.826], [5.512, 4.622, 3.32], [11.007, 0.513, 11.033], [0.692, 7.044, 9.219], [5.623, 11.08, 7.9], [1.488, 0.286, 5.162], [8.626, 1.292, 10.722], [4.384, 1.167, 2.408], [2.778, 1.332, 0.423], [0.098, 4.305, 3.83], [10.718, 5.513, 2.102], [6.403, 0.829, 4.574], [6.611, 4.57, 1.131], [12.192, 2.97, 8.012], [2.686, 4.633, 3.689], [5.685, 6.616, 7.353]], "Zr": [[9.221, 3.72, 0.584], [4.038, 1.736, 10.132], [4.489, 5.756, 5.316], [9.111, 11.038, 3.458], [9.939, 7.936, 2.135], [6.816, 10.62, 5.582], [11.075, 8.999, 8.506], [9.245, 0.648, 0.99], [6.131, 11.466, 2.447], [5.264, 10.216, 10.283], [8.228, 6.645, 12.098], [0.375, 6.864, 3.867], [11.142, 5.491, 8.202], [11.589, 10.782, 0.507], [1.055, 1.297, 9.87], [7.158, 2.448, 2.76], [0.132, 1.756, 0.779], [4.529, 8.947, 7.041], [3.614, 9.177, 0.694], [1.707, 4.33, 9.293], [2.748, 6.885, 7.901], [10.308, 8.732, 5.04], [11.715, 0.17, 3.293], [6.618, 4.229, 10.832], [4.419, 2.638, 4.556], [2.581, 2.015, 7.107], [7.306, 7.417, 5.401], [6.345, 8.742, 0.794], [3.305, 6.623, 2.358], [11.814, 2.12, 5.771], [11.44, 6.102, 11.283], [8.143, 5.444, 3.016], [0.915, 4.895, 1.409], [10.223, 2.949, 3.212], [1.723, 2.278, 3.37], [1.332, 9.9, 5.596], [5.454, 7.078, 9.994], [5.614, 1.305, 7.091], [3.096, 11.539, 8.318], [4.879, 4.213, 8.1], [3.946, 11.705, 5.084], [10.429, 0.477, 8.112], [4.701, 8.965, 3.872], [7.897, 2.568, 8.583], [0.7, 8.046, 1.142], [8.741, 1.2, 5.529], [2.214, 11.075, 11.208], [4.032, 3.552, 1.305], [7.166, 3.915, 5.672], [6.348, 1.665, 0.067], [7.827, 5.655, 8.178], [7.51, 9.04, 8.286], [10.12, 5.382, 5.292], [2.323, 11.614, 2.219], [10.784, 2.933, 10.251], [9.209, 10.94, 10.387], [1.371, 4.754, 6.006], [2.446, 6.585, 11.415]]}}, "run_times": ["tight r²SCAN relaxation in our DFT code, 6 runs (100 atoms): 45 to 172 s each on 16 vCPUs (AMD EPYC, Intel Xeon).", "r²SCAN relaxations in our DFT code at a strain of each sign, 19 runs (100 atoms): 88 to 277 s each on 16 vCPUs (AMD EPYC, Intel Xeon)."]}